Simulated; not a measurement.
{"molecule": "Ru(acac)2(CO)2", "what": "How bis(acetylacetonato)dicarbonylruthenium ionises, takes up an electron and breaks into ions, in the gas", "formula": "C12H14O6Ru", "ligands": {"acac": "acetylacetonato", "CO": "carbonyl"}, "about": "Each species is calculated as one molecule in vacuum, in its lowest form found. Molecules are chosen to fill series, and some have never been made.", "series": ["The ions of Ru(CO)2X2, in the gas", "The ions of Ru(acac)ₙ(CO)2, in the gas", "The ions of Ru(acac)2(CO)ₙ, in the gas", "Ions by the loss of X from Ru(CO)2X2, in the gas", "Ions by the loss of acac from Ru(acac)2(CO)ₙ, in the gas", "Ions by the loss of CO from Ru(CO)2X2, in the gas", "Ions by the loss of CO from Ru(acac)ₙ(CO)2, in the gas"], "method": {"program": "PySCF 2.15.1, with density fitting. Our own code converges most of its orbitals, by direct minimisation, moves the atoms, and does some of its sums in a faster order.", "structures": "Relaxed in ωB97X-D3(BJ) and def2-TZVP (def2-SVP on C and H past 12 atoms), with core potentials beyond Kr, and with diffuse s and p functions for an anion. Differences of its forces gave the harmonic vibrations. Hirshfeld's charges and spins rest on spherical, spin-restricted Hartree–Fock atoms in their ground configurations, with fractional fillings.", "search": "A neutral's shapes, conformers and spins were searched with the learned potential OrbMol-v2, and then with DFT. Each ion was relaxed in its likely spins, first in def2-SVP, from the neutral's structure, from forms that the potential proposed and, with up to 8 atoms, from stretched and bent ones. It's the lowest form that any start reached, even if its bonds changed. Other isomers weren't searched for, and may lie lower.", "energies": "Differences of single points on those structures, with all electrons and scalar relativity (X2C), in x2c-TZVPPall with diffuse s, p and d functions (on H, x2c-TZVPall with a diffuse s). Each electronic state is the lowest found in ωB97X-D3(BJ), and the other methods start from it. Open shells are unrestricted, and so is a singlet where that was found to lower it. The main method is ωB97M-V, whose VV10 term is added after convergence, and B2GP-PLYP is a double hybrid. Each species has the spin that is lowest in ωB97M-V, unless all three other functionals put another lower. PBE0, and r²SCAN more so, tend to spread a hole or an extra electron too widely, which makes such ions too stable. An anion counts only if it holds its electron, in ωB97M-V and at its own structure, since the energy of one that doesn't depends on the basis.", "shared_terms": "Every method's value includes the same spin–orbit shift, from two-component X2C with Boettger's screening, in a split-valence basis, with 30% exact and 70% non-collinear Slater exchange, whose spin part is scaled where a transition metal's spin would otherwise change. In tests that scaling itself lowered a state by up to 0.14 eV (2% of an ionisation energy), and which states had it isn't recorded. The shift can also miss much of a degenerate level's lowering, which matters most in small radicals of heavy metals. Adiabatic values and thresholds are for 0 K, with the same unscaled zero-point energies. Vertical ones have none. An affinity is positive where the anion lies below the neutral.", "neutrals_whose_search_was_refined_in_PBE0-D3(BJ)_in_dft": ["Ru(acac)2(CO)2", "Ru(acac)(CO)2", "acac", "Ru(acac)2(CO)", "CO"]}, "checks_against_measurements": ["On 24 measured vertical ionisation energies of transition metals' compounds (d⁰ and d¹⁰ halides and oxides, metallocenes and two carbonyls), ωB97M-V is off by a mean of 0.22 eV (2.3%), which passes the limit of 5% that was set beforehand, as do its trends. It had no case like this one, so this counts as unchecked.", "On 23 measured adiabatic ionisation energies of transition metals' compounds (small oxides, carbonyls, Cp compounds and three monofluorides), ωB97M-V is off by a mean of 0.22 eV (2.9%), which passes the limit of 5% that was set beforehand, as do its trends. It had no case like this one, so this counts as unchecked.", "On 36 measured adiabatic electron affinities of transition metals' compounds (mostly oxides and carbonyls, with only two halides), ωB97M-V is off by a mean of 0.20 eV (9.8%), which passes the limit of 12% that was set beforehand, as do its trends. It had no case like this one, so this counts as unchecked.", "On 14 measured vertical detachment energies (two thirds of them of metal halides' closed-shell anions), ωB97M-V is off by a mean of 0.13 eV (2.7%), but that is too few to judge. It gave no value for 1 more. Its mean signed error is -2.0%, and its largest is 0.22 eV. Its differences between related molecules are 17% off, and 5 of the 5 that are clearly not zero have the right sign. The other methods' mean errors are PBE0-D3(BJ) 11.1% on 14, r²SCAN-D4 15.0% on 14, B2GP-PLYP-D3(BJ) 5.4% on 14, CCSD(T) 1.2% on 14.", "On 16 measured thresholds of dissociative ionisation (of halomethanes, three hydrides and three carbonyls), ωB97M-V is off by a mean of 0.25 eV (2.1%), which passes the limit of 3% that was set beforehand, as do its trends. It had no case like this one, so this counts as unchecked.", "Vertical affinities and the other thresholds have no check of their own."], "check_of_the_search": "120 of these molecules, of up to 25 atoms, were drawn at random and calculated again from other starts, with twice the search. Of 63 main-group ones, 59 kept their ionisation energies and adiabatic affinity within 0.05 eV (about 0.5% of an ionisation energy), and in 1 a value changed by over 0.2 eV or only one search found the ion. Of 57 with a transition metal, 54 kept their ionisation energies and adiabatic affinity within 0.05 eV (about 0.5% of an ionisation energy), and in none a value changed by over 0.2 eV or only one search found the ion.", "check_in_a_second_code": "Psi4 1.11 repeated ωB97M-V's single points for 56 small molecules drawn at random, from its own first guess and with no search for the electronic state. Of 99 adiabatic ionisation energies and affinities, 88 agree within 0.02 eV (about 0.2% of an ionisation energy, or 1% of an affinity), and 9 differ by over 0.1 eV. In 8 of those Psi4's total energies are the higher, as they would be if it stopped in a higher state. The median difference is 0.3 meV. ", "ionisation": {"vertical_ionisation_energy": {"eV": {"ωB97M-V": 7.94, "PBE0-D3(BJ)": 7.62, "r²SCAN-D4": 7.42, "B2GP-PLYP-D3(BJ)": 7.64}, "agreement": "They agree on its sign, and span 0.52 eV (7% of ωB97M-V's).", "of_which_eV": {"spin–orbit": 0.0}}, "adiabatic_ionisation_energy": {"eV": {"ωB97M-V": 7.38, "PBE0-D3(BJ)": 7.3, "r²SCAN-D4": 7.25, "B2GP-PLYP-D3(BJ)": 7.53}, "agreement": "They agree on its sign, and span 0.28 eV (4% of ωB97M-V's).", "of_which_eV": {"zero-point": -0.02, "spin–orbit": 0.0}}, "the_ion's_relaxation_from_the_neutral's_structure_in_ωB97M-V_eV": -0.54, "the_orbital_that_is_emptied_in_ωB97M-V": {"percent_on": {"Ru 4d": 40, "O 2p": 33, "C 2p": 24}, "rms_radius_Å": 2.2, "without_that_electron_it_is_a": "doublet"}}, "attachment": {"adiabatic_electron_affinity": {"eV": {"ωB97M-V": 0.75, "PBE0-D3(BJ)": 0.82, "r²SCAN-D4": 0.82, "B2GP-PLYP-D3(BJ)": 0.97}, "agreement": "They agree on its sign, and span 0.22 eV (29% of ωB97M-V's).", "of_which_eV": {"zero-point": 0.13, "spin–orbit": 0.0}}, "anion's_vertical_detachment_energy": {"eV": {"ωB97M-V": 2.41, "PBE0-D3(BJ)": 2.44, "r²SCAN-D4": 2.31, "B2GP-PLYP-D3(BJ)": 2.7}, "agreement": "They agree on its sign, and span 0.39 eV (16% of ωB97M-V's).", "of_which_eV": {"spin–orbit": -0.01}}, "the_extra_electron's_orbital_in_the_relaxed_anion_in_ωB97M-V": {"percent_on": {"Ru 4d": 66, "O 2p": 15, "Ru 5s": 6, "C 2p": 5}, "rms_radius_Å": 1.7, "without_that_electron_it_is_a": "singlet"}, "notes": ["At the neutral's structure, Ru(acac)2(CO)2⁻ isn't bound in these calculations, so no vertical affinity is given.", "With its dipole of 3.0 D in ωB97M-V, the neutral may hold an electron very weakly at its own structure, farther out than these bases reach."]}, "breaking": {"a_threshold_is": "The least energy that an electron has to bring, for two parts at rest in their lowest forms. An ion can appear later than that, since no barrier or rate of breaking is calculated, and attachment happens only at the molecule's resonances, which aren't calculated either. A negative threshold means that the step gives out energy. To break a bond into neutrals or an ion pair, an electron usually has to excite the molecule first, which can take several eV more than the energy given. Only the breaks that are listed were calculated, and another, such as one within a ligand or the loss of H2 or HX, may need less.", "breaks": [{"parts": [{"species": "Ru(acac)(CO)2", "name": "(acetylacetonato)dicarbonylruthenium", "spins": {"Ru(acac)(CO)2": "doublet", "Ru(acac)(CO)2⁺": "singlet", "Ru(acac)(CO)2⁻": "singlet"}, "in_ωB97M-V_eV": {"adiabatic ionisation energy": 7.49, "adiabatic electron affinity": 1.74}}, {"species": "acac", "name": "the neutral radical of the acetylacetonato ligand", "spins": {"acac": "doublet", "acac⁺": "singlet", "acac⁻": "singlet"}, "in_ωB97M-V_eV": {"adiabatic ionisation energy, to acac⁺ (rearranged)": 8.28, "adiabatic electron affinity": 2.71}, "notes": ["acac⁺ has 1 new O–C contact at a bonding distance (1.54 Å).", "In the search's def2-SVP, the lowest form with the neutral's bonds is a triplet 1.3 eV higher, which may not be a minimum."]}], "thresholds": [{"bond dissociation energy at 0 K": "Ru(acac)2(CO)2 → Ru(acac)(CO)2 + acac", "eV": {"ωB97M-V": 3.19, "PBE0-D3(BJ)": 3.05, "r²SCAN-D4": 3.28, "B2GP-PLYP-D3(BJ)": 3.24}, "agreement": "They agree on its sign, and span 0.23 eV (7% of ωB97M-V's).", "of_which_eV": {"zero-point": -0.16, "spin–orbit": 0.0}}, {"dissociative ionisation": "e⁻ + Ru(acac)2(CO)2 → Ru(acac)(CO)2⁺ + acac + 2 e⁻", "eV": {"ωB97M-V": 10.68, "PBE0-D3(BJ)": 10.6, "r²SCAN-D4": 10.8, "B2GP-PLYP-D3(BJ)": 10.95}, "agreement": "They agree on its sign, and span 0.35 eV (3% of ωB97M-V's).", "of_which_eV": {"zero-point": -0.14, "spin–orbit": -0.01}, "dissociation_energy_of_Ru(acac)2(CO)2⁺_into_these_in_ωB97M-V_eV": 3.3}, {"dissociative ionisation": "e⁻ + Ru(acac)2(CO)2 → Ru(acac)(CO)2 + acac⁺ (rearranged) + 2 e⁻", "eV": {"ωB97M-V": 11.48, "PBE0-D3(BJ)": 11.42, "r²SCAN-D4": 11.7, "B2GP-PLYP-D3(BJ)": 11.56}, "agreement": "They agree on its sign, and span 0.28 eV (2% of ωB97M-V's).", "of_which_eV": {"zero-point": -0.13, "spin–orbit": 0.0}, "dissociation_energy_of_Ru(acac)2(CO)2⁺_into_these_in_ωB97M-V_eV": 4.09}, {"dissociative attachment": "e⁻ + Ru(acac)2(CO)2 → Ru(acac)(CO)2⁻ + acac", "eV": {"ωB97M-V": 1.45, "PBE0-D3(BJ)": 1.21, "r²SCAN-D4": 1.29, "B2GP-PLYP-D3(BJ)": 0.85}, "agreement": "They agree on its sign, and span 0.60 eV (41% of ωB97M-V's).", "of_which_eV": {"zero-point": -0.19, "spin–orbit": 0.01}, "dissociation_energy_of_Ru(acac)2(CO)2⁻_into_these_in_ωB97M-V_eV": 2.2}, {"dissociative attachment": "e⁻ + Ru(acac)2(CO)2 → Ru(acac)(CO)2 + acac⁻", "eV": {"ωB97M-V": 0.48, "PBE0-D3(BJ)": 0.36, "r²SCAN-D4": 0.57, "B2GP-PLYP-D3(BJ)": 0.43}, "agreement": "They agree on its sign, and span 0.21 eV (44% of ωB97M-V's).", "of_which_eV": {"zero-point": -0.15, "spin–orbit": 0.0}, "dissociation_energy_of_Ru(acac)2(CO)2⁻_into_these_in_ωB97M-V_eV": 1.23}, {"ion pair": "e⁻ + Ru(acac)2(CO)2 → Ru(acac)(CO)2⁺ + acac⁻ + e⁻", "eV": {"ωB97M-V": 7.97, "PBE0-D3(BJ)": 7.91, "r²SCAN-D4": 8.1, "B2GP-PLYP-D3(BJ)": 8.14}, "agreement": "They agree on its sign, and span 0.23 eV (3% of ωB97M-V's).", "of_which_eV": {"zero-point": -0.13, "spin–orbit": 0.0}}]}, {"parts": [{"species": "Ru(acac)2(CO)", "name": "bis(acetylacetonato)(carbonyl)ruthenium", "spins": {"Ru(acac)2(CO)": "singlet", "Ru(acac)2(CO)⁺": "doublet", "Ru(acac)2(CO)⁻": "doublet"}, "in_ωB97M-V_eV": {"adiabatic ionisation energy": 6.97, "adiabatic electron affinity": 1.07}}, {"species": "CO", "name": "carbon monoxide", "spins": {"CO": "singlet", "CO⁺": "doublet"}, "in_ωB97M-V_eV": {"adiabatic ionisation energy": 14.21}, "notes": ["No form of CO⁻ was found that holds its electron and lies less than 1 eV above CO, in ωB97X-D3(BJ) and without zero-point energy."]}], "thresholds": [{"bond dissociation energy at 0 K": "Ru(acac)2(CO)2 → Ru(acac)2(CO) + CO", "eV": {"ωB97M-V": 1.6, "PBE0-D3(BJ)": 1.77, "r²SCAN-D4": 2.02, "B2GP-PLYP-D3(BJ)": 1.78}, "agreement": "They agree on its sign, and span 0.42 eV (26% of ωB97M-V's).", "of_which_eV": {"zero-point": -0.11, "spin–orbit": 0.0}}, {"dissociative ionisation": "e⁻ + Ru(acac)2(CO)2 → Ru(acac)2(CO)⁺ + CO + 2 e⁻", "eV": {"ωB97M-V": 8.56, "PBE0-D3(BJ)": 8.55, "r²SCAN-D4": 8.63, "B2GP-PLYP-D3(BJ)": 8.78}, "agreement": "They agree on its sign, and span 0.23 eV (3% of ωB97M-V's).", "of_which_eV": {"zero-point": -0.11, "spin–orbit": 0.0}, "dissociation_energy_of_Ru(acac)2(CO)2⁺_into_these_in_ωB97M-V_eV": 1.18}, {"dissociative ionisation": "e⁻ + Ru(acac)2(CO)2 → Ru(acac)2(CO) + CO⁺ + 2 e⁻", "eV": {"ωB97M-V": 15.81, "PBE0-D3(BJ)": 15.74, "r²SCAN-D4": 15.85, "B2GP-PLYP-D3(BJ)": 15.81}, "agreement": "They agree on its sign, and span 0.11 eV (1% of ωB97M-V's).", "of_which_eV": {"zero-point": -0.11, "spin–orbit": 0.0}, "dissociation_energy_of_Ru(acac)2(CO)2⁺_into_these_in_ωB97M-V_eV": 8.43}, {"dissociative attachment": "e⁻ + Ru(acac)2(CO)2 → Ru(acac)2(CO)⁻ + CO", "eV": {"ωB97M-V": 0.53, "PBE0-D3(BJ)": 0.73, "r²SCAN-D4": 0.86, "B2GP-PLYP-D3(BJ)": 0.61}, "agreement": "They agree on its sign, and span 0.33 eV (62% of ωB97M-V's).", "of_which_eV": {"zero-point": -0.2, "spin–orbit": 0.0}, "dissociation_energy_of_Ru(acac)2(CO)2⁻_into_these_in_ωB97M-V_eV": 1.28}, {"ion pair": "e⁻ + Ru(acac)2(CO)2 → Ru(acac)2(CO)⁻ + CO⁺ + e⁻", "eV": {"ωB97M-V": 14.74, "PBE0-D3(BJ)": 14.7, "r²SCAN-D4": 14.7, "B2GP-PLYP-D3(BJ)": 14.64}, "agreement": "They agree on its sign, and span 0.10 eV (1% of ωB97M-V's).", "of_which_eV": {"zero-point": -0.19, "spin–orbit": 0.0}}]}], "notes": ["In ωB97M-V the lowest dissociative ionisation here is e⁻ + Ru(acac)2(CO)2 → Ru(acac)2(CO)⁺ + CO + 2 e⁻, at 8.56 eV. It's the lowest in the other methods too.", "In ωB97M-V the lowest dissociative attachment here is e⁻ + Ru(acac)2(CO)2 → Ru(acac)(CO)2 + acac⁻, at 0.48 eV. It's the lowest in the other methods too."]}, "structures": [{"species": "Ru(acac)2(CO)2", "spin": "singlet", "in_ωB97X-D3(BJ)": {"parts": [{"part": "Ru", "count": 1, "Hirshfeld_charge_e": 0.45}, {"part": "acac", "count": 2, "distances_Å": {"Ru–O": [2.049, 2.061]}, "Hirshfeld_charge_e": -0.23}, {"part": "CO", "count": 2, "distances_Å": {"Ru–C": 1.879}, "Hirshfeld_charge_e": 0.0}], "angles_degrees": {"C–Ru–C": [92], "C–Ru–O": [91, 92, 93, 175], "O–Ru–O": [84, 92, 175]}, "zero_point_energy_eV": 6.71, "atoms_Å": "Ru 0.000 0.000 0.000; C 3.120 -3.007 -0.152; C 2.369 -1.765 0.267; O 1.310 -1.542 -0.396; C 2.876 -0.976 1.315; C 2.315 0.213 1.816; C 3.007 0.927 2.953; O 1.256 0.789 1.413; H 3.407 -2.910 -1.210; H 2.445 -3.873 -0.075; H 4.018 -3.183 0.455; H 3.800 -1.316 1.784; H 2.321 0.971 3.813; H 3.940 0.433 3.256; H 3.221 1.964 2.652; C -2.611 -2.589 -2.260; C -1.883 -2.001 -1.074; O -1.217 -0.953 -1.345; C -2.000 -2.631 0.179; C -1.396 -2.222 1.382; C -1.648 -3.018 2.641; O -0.636 -1.217 1.537; H -3.210 -3.469 -1.993; H -3.263 -1.819 -2.700; H -1.871 -2.868 -3.026; H -2.625 -3.523 0.221; H -0.681 -3.353 3.048; H -2.108 -2.360 3.394; H -2.296 -3.887 2.469; C 0.727 1.063 -1.368; O 1.182 1.697 -2.200; C -1.301 1.297 0.393; O -2.098 2.074 0.642"}}, {"species": "Ru(acac)2(CO)2⁺", "spin": "doublet", "⟨S²⟩_in_ωB97M-V": 0.76, "spins_relaxed": ["doublet", "quartet"], "starts_relaxed": {"by the learned potential": 36, "by DFT": 4}, "in_ωB97X-D3(BJ)": {"parts": [{"part": "Ru", "count": 1, "Hirshfeld_charge_e": 0.56, "Hirshfeld_spin": 0.6}, {"part": "acac", "count": 2, "distances_Å": {"Ru–O": [1.978, 2.002]}, "Hirshfeld_charge_e": 0.06, "Hirshfeld_spin": 0.2}, {"part": "CO", "count": 2, "distances_Å": {"Ru–C": 1.975}, "Hirshfeld_charge_e": 0.16, "Hirshfeld_spin": 0.01}], "angles_degrees": {"C–Ru–C": [89], "C–Ru–O": [89, 92, 93, 179], "O–Ru–O": [87, 88, 90, 178]}, "zero_point_energy_eV": 6.695, "atoms_Å": "Ru 0.000 0.000 0.000; C 2.825 -0.140 3.188; C 2.174 0.293 1.907; O 0.974 -0.119 1.745; C 2.857 1.129 1.001; C 2.270 1.785 -0.088; C 3.026 2.825 -0.860; O 1.056 1.600 -0.487; H 2.760 -1.235 3.272; H 2.263 0.286 4.034; H 3.872 0.180 3.252; H 3.879 1.408 1.256; H 3.076 2.520 -1.916; H 4.040 2.976 -0.471; H 2.472 3.776 -0.821; C 3.056 -2.850 -0.837; C 1.756 -2.292 -0.338; O 1.467 -1.123 -0.770; C 0.924 -3.054 0.507; C -0.400 -2.738 0.832; C -1.273 -3.721 1.553; O -0.989 -1.634 0.512; H 3.862 -2.133 -0.618; H 3.001 -2.954 -1.932; H 3.290 -3.824 -0.392; H 1.287 -4.038 0.804; H -1.634 -3.262 2.486; H -0.745 -4.655 1.783; H -2.156 -3.941 0.934; C -0.917 0.123 -1.745; O -1.419 0.216 -2.748; C -1.445 1.081 0.803; O -2.280 1.672 1.275"}}, {"species": "Ru(acac)2(CO)2⁻", "spin": "doublet", "⟨S²⟩_in_ωB97M-V": 0.76, "spins_relaxed": ["doublet", "quartet"], "starts_relaxed": {"by the learned potential": 32, "by DFT": 3}, "in_ωB97X-D3(BJ)": {"parts": [{"part": "Ru", "count": 1, "Hirshfeld_charge_e": 0.4, "Hirshfeld_spin": 0.87}, {"part": "acac", "count": 2, "distances_Å": {"Ru–O": [2.143, 2.435]}, "Hirshfeld_charge_e": -0.52, "Hirshfeld_spin": 0.08}, {"part": "CO", "count": 2, "distances_Å": {"Ru–C": 1.835}, "Hirshfeld_charge_e": -0.18, "Hirshfeld_spin": -0.01}], "angles_degrees": {"C–Ru–C": [89], "C–Ru–O": [92, 99, 102, 177], "O–Ru–O": [78, 80, 86, 150]}, "zero_point_energy_eV": 6.581, "atoms_Å": "Ru 0.000 0.000 0.000; C 2.447 -3.645 -0.214; C 2.089 -2.254 0.285; O 1.336 -1.601 -0.495; C 2.593 -1.836 1.527; C 2.398 -0.546 2.108; C 2.978 -0.316 3.501; O 1.793 0.413 1.594; H 2.878 -3.563 -1.224; H 1.516 -4.228 -0.293; H 3.153 -4.169 0.447; H 3.197 -2.553 2.086; H 2.142 -0.309 4.219; H 3.698 -1.092 3.803; H 3.457 0.674 3.538; C -1.919 -3.771 -1.820; C -1.548 -2.742 -0.756; O -1.496 -1.554 -1.127; C -1.287 -3.232 0.560; C -0.877 -2.454 1.654; C -0.705 -3.130 3.004; O -0.608 -1.216 1.656; H -2.204 -4.746 -1.398; H -2.738 -3.376 -2.440; H -1.042 -3.910 -2.475; H -1.433 -4.300 0.736; H 0.355 -3.051 3.292; H -1.298 -2.585 3.756; H -1.005 -4.188 2.995; C 0.603 1.032 -1.393; O 0.989 1.666 -2.281; C -1.211 1.311 0.426; O -1.976 2.132 0.714"}}], "run_times": ["ωB97X-D3(BJ) relaxations of a neutral species, with its vibrations, and its single points in four functionals and with spin–orbit coupling, and its ions at that structure, its Hartree–Fock orbitals and its dipole in small fields, in PySCF, 2 runs (31 to 33 atoms): 2,564 to 3,163 s each on 32 vCPUs (AMD EPYC).", "search over the ions' shapes, conformers and spins, with the learned potential OrbMol-v2, 4 runs (14 to 33 atoms): 124 to 506 s each on 4 vCPUs (AMD EPYC, Intel Xeon).", "ωB97X-D3(BJ) relaxations of a cation, with its vibrations, and its single points in four functionals and with spin–orbit coupling, in PySCF, 2 runs (31 to 33 atoms): 4,433 to 13,915 s each on 32 vCPUs (AMD EPYC, Intel Xeon).", "ωB97X-D3(BJ) relaxations of an anion, with its vibrations, and its single points in four functionals and with spin–orbit coupling, in PySCF, 2 runs (31 to 33 atoms): 4,360 to 6,406 s each on 32 vCPUs (AMD EPYC).", "ωB97X-D3(BJ) relaxations of a neutral species, with its vibrations, and its single points in four functionals and with spin–orbit coupling, and its ions at that structure, its Hartree–Fock orbitals and its dipole in small fields, in PySCF (19 atoms): 2,759 s on 16 vCPUs (AMD EPYC).", "ωB97X-D3(BJ) relaxations of a cation, with its vibrations, and its single points in four functionals and with spin–orbit coupling, in PySCF (19 atoms): 2,424 s on 16 vCPUs (AMD EPYC).", "ωB97X-D3(BJ) relaxations of an anion, with its vibrations, and its single points in four functionals and with spin–orbit coupling, in PySCF (19 atoms): 1,993 s on 16 vCPUs (AMD EPYC).", "ωB97X-D3(BJ) relaxations of a neutral species, with its vibrations, and its single points in four functionals and with spin–orbit coupling, and its ions at that structure, its Hartree–Fock orbitals and its dipole in small fields, in PySCF (14 atoms): 653 s on 8 vCPUs (AMD EPYC).", "ωB97X-D3(BJ) relaxations of a cation, with its vibrations, and its single points in four functionals and with spin–orbit coupling, in PySCF (14 atoms): 431 s on 8 vCPUs (AMD EPYC).", "ωB97X-D3(BJ) relaxations of an anion, with its vibrations, and its single points in four functionals and with spin–orbit coupling, in PySCF (14 atoms): 517 s on 8 vCPUs (Intel Xeon).", "ωB97X-D3(BJ) relaxations of a neutral species, with its vibrations, and its single points in four functionals and with spin–orbit coupling, and its ions at that structure, its Hartree–Fock orbitals and its dipole in small fields, in PySCF (2 atoms): 21 s on 4 vCPUs (AMD EPYC).", "ωB97X-D3(BJ) relaxations of a cation, with its vibrations, and its single points in four functionals and with spin–orbit coupling, in PySCF (2 atoms): 26 s on 4 vCPUs (AMD EPYC).", "ωB97X-D3(BJ) relaxations of an anion, in PySCF (2 atoms): 14 s on 4 vCPUs (AMD EPYC)."]}